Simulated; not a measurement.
{"series": "The ions of MoCl₃₋ₙBrₙ, in the gas", "what_changes": "the number of Cl ligands that Br replaces, n", "about": "These values are gathered from the members' own records, and the series may have further members that aren't given here. A pair of members is compared in the methods that have both. The methods disagree on it if two put it in opposite orders, each by more than any stated margin, and it's otherwise too close to tell if one is within that margin. Signs are counted likewise. A percentage is null where the mean size is within the margin. Agreement between methods doesn't show that they're right.", "quantities": [{"quantity": "the vertical ionisation energy, in eV", "methods_and_checks": ["Single points in PySCF, in a triple-zeta basis with diffuse functions (quadruple zeta for CCSD(T)), on ωB97X-D3(BJ) structures, with a shared spin–orbit shift and, unless the value is vertical, zero-point energy. A member may never have been made. The check that follows covers only the members that are marked as within it. On 24 measured vertical ionisation energies of transition metals' compounds (d⁰ and d¹⁰ halides and oxides, metallocenes and two carbonyls), ωB97M-V is off by a mean of 0.22 eV (2.3%), which passes the limit of 5% that was set beforehand, as do its trends."], "members": [{"member": "MoCl3", "ωB97M-V": 9.31, "PBE0-D3(BJ)": 9.18, "r²SCAN-D4": 8.9, "B2GP-PLYP-D3(BJ)": 9.03, "CCSD(T)": 9.13}, {"member": "MoCl2Br", "ωB97M-V": 9.21, "PBE0-D3(BJ)": 9.04, "r²SCAN-D4": 8.77, "B2GP-PLYP-D3(BJ)": 8.86, "CCSD(T)": 8.99}, {"member": "MoClBr2", "ωB97M-V": 9.1, "PBE0-D3(BJ)": 8.92, "r²SCAN-D4": 8.64, "B2GP-PLYP-D3(BJ)": 8.73, "CCSD(T)": 8.85}, {"member": "MoBr3", "ωB97M-V": 9.0, "PBE0-D3(BJ)": 8.78, "r²SCAN-D4": 8.51, "B2GP-PLYP-D3(BJ)": 8.56, "CCSD(T)": 8.72}], "agreement": {"margin": 0.05, "all methods": {"on_each_member's_sign": {"agree": 4, "disagree": 0}, "on_each_pair's_order": {"agree": 6, "disagree": 0}}, "PBE0-D3(BJ) against ωB97M-V": {"on_each_member's_sign": {"agree": 4, "disagree": 0}, "on_each_pair's_order": {"agree": 6, "disagree": 0}, "mean_difference": -0.175, "mean_absolute_difference_as_percent_of_the_mean_size": 1.9, "mean_absolute_difference_in_changes_between_members_as_percent_of_their_mean_size": 26.9}, "r²SCAN-D4 against ωB97M-V": {"on_each_member's_sign": {"agree": 4, "disagree": 0}, "on_each_pair's_order": {"agree": 6, "disagree": 0}, "mean_difference": -0.45, "mean_absolute_difference_as_percent_of_the_mean_size": 4.9, "mean_absolute_difference_in_changes_between_members_as_percent_of_their_mean_size": 25.0}, "B2GP-PLYP-D3(BJ) against ωB97M-V": {"on_each_member's_sign": {"agree": 4, "disagree": 0}, "on_each_pair's_order": {"agree": 6, "disagree": 0}, "mean_difference": -0.36, "mean_absolute_difference_as_percent_of_the_mean_size": 3.9, "mean_absolute_difference_in_changes_between_members_as_percent_of_their_mean_size": 48.1}, "CCSD(T) against ωB97M-V": {"on_each_member's_sign": {"agree": 4, "disagree": 0}, "on_each_pair's_order": {"agree": 6, "disagree": 0}, "mean_difference": -0.232, "mean_absolute_difference_as_percent_of_the_mean_size": 2.5, "mean_absolute_difference_in_changes_between_members_as_percent_of_their_mean_size": 31.7}}}, {"quantity": "the adiabatic ionisation energy, in eV", "methods_and_checks": ["Single points in PySCF, in a triple-zeta basis with diffuse functions (quadruple zeta for CCSD(T)), on ωB97X-D3(BJ) structures, with a shared spin–orbit shift and, unless the value is vertical, zero-point energy. A member may never have been made. Each ion has the lowest form that any start reached. Other isomers weren't searched for, and may lie lower. The check that follows covers only the members that are marked as within it. On 23 measured adiabatic ionisation energies of transition metals' compounds (small oxides, carbonyls, Cp compounds and three monofluorides), ωB97M-V is off by a mean of 0.22 eV (2.9%), which passes the limit of 5% that was set beforehand, as do its trends."], "members": [{"member": "MoCl3", "ωB97M-V": 9.11, "PBE0-D3(BJ)": 8.98, "r²SCAN-D4": 8.77, "B2GP-PLYP-D3(BJ)": 8.86, "CCSD(T)": 8.98}, {"member": "MoCl2Br", "ωB97M-V": 9.0, "PBE0-D3(BJ)": 8.85, "r²SCAN-D4": 8.65, "B2GP-PLYP-D3(BJ)": 8.71, "CCSD(T)": 8.86}, {"member": "MoClBr2", "ωB97M-V": 8.92, "PBE0-D3(BJ)": 8.74, "r²SCAN-D4": 8.54, "B2GP-PLYP-D3(BJ)": 8.58, "CCSD(T)": 8.74}, {"member": "MoBr3", "ωB97M-V": 8.84, "PBE0-D3(BJ)": 8.64, "r²SCAN-D4": 8.44, "B2GP-PLYP-D3(BJ)": 8.45, "CCSD(T)": 8.64}], "agreement": {"margin": 0.05, "all methods": {"on_each_member's_sign": {"agree": 4, "disagree": 0}, "on_each_pair's_order": {"agree": 6, "disagree": 0}}, "PBE0-D3(BJ) against ωB97M-V": {"on_each_member's_sign": {"agree": 4, "disagree": 0}, "on_each_pair's_order": {"agree": 6, "disagree": 0}, "mean_difference": -0.165, "mean_absolute_difference_as_percent_of_the_mean_size": 1.8, "mean_absolute_difference_in_changes_between_members_as_percent_of_their_mean_size": 27.0}, "r²SCAN-D4 against ωB97M-V": {"on_each_member's_sign": {"agree": 4, "disagree": 0}, "on_each_pair's_order": {"agree": 6, "disagree": 0}, "mean_difference": -0.368, "mean_absolute_difference_as_percent_of_the_mean_size": 4.1, "mean_absolute_difference_in_changes_between_members_as_percent_of_their_mean_size": 23.6}, "B2GP-PLYP-D3(BJ) against ωB97M-V": {"on_each_member's_sign": {"agree": 4, "disagree": 0}, "on_each_pair's_order": {"agree": 6, "disagree": 0}, "mean_difference": -0.317, "mean_absolute_difference_as_percent_of_the_mean_size": 3.5, "mean_absolute_difference_in_changes_between_members_as_percent_of_their_mean_size": 52.8}, "CCSD(T) against ωB97M-V": {"on_each_member's_sign": {"agree": 4, "disagree": 0}, "on_each_pair's_order": {"agree": 6, "disagree": 0}, "mean_difference": -0.162, "mean_absolute_difference_as_percent_of_the_mean_size": 1.8, "mean_absolute_difference_in_changes_between_members_as_percent_of_their_mean_size": 28.1}}}, {"quantity": "the adiabatic electron affinity, in eV", "methods_and_checks": ["Single points in PySCF, in a triple-zeta basis with diffuse functions (quadruple zeta for CCSD(T)), on ωB97X-D3(BJ) structures, with a shared spin–orbit shift and, unless the value is vertical, zero-point energy. A member may never have been made. Each ion has the lowest form that any start reached. Other isomers weren't searched for, and may lie lower. The check that follows covers only the members that are marked as within it. On 36 measured adiabatic electron affinities of transition metals' compounds (mostly oxides and carbonyls, with only two halides), ωB97M-V is off by a mean of 0.20 eV (9.8%), which passes the limit of 12% that was set beforehand, as do its trends."], "members": [{"member": "MoCl3", "ωB97M-V": 2.52, "PBE0-D3(BJ)": 2.4, "r²SCAN-D4": 2.31, "B2GP-PLYP-D3(BJ)": 2.39, "CCSD(T)": 2.48}, {"member": "MoCl2Br", "ωB97M-V": 2.62, "PBE0-D3(BJ)": 2.48, "r²SCAN-D4": 2.39, "B2GP-PLYP-D3(BJ)": 2.47, "CCSD(T)": 2.58}, {"member": "MoClBr2", "ωB97M-V": 2.7, "PBE0-D3(BJ)": 2.55, "r²SCAN-D4": 2.45, "B2GP-PLYP-D3(BJ)": 2.52, "CCSD(T)": 2.65}, {"member": "MoBr3", "ωB97M-V": 2.79, "PBE0-D3(BJ)": 2.63, "r²SCAN-D4": 2.53, "B2GP-PLYP-D3(BJ)": 2.58, "CCSD(T)": 2.74}], "agreement": {"margin": 0.05, "all methods": {"on_each_member's_sign": {"agree": 4, "disagree": 0}, "on_each_pair's_order": {"agree": 5, "disagree": 0, "too_close_to_tell": 1}}, "PBE0-D3(BJ) against ωB97M-V": {"on_each_member's_sign": {"agree": 4, "disagree": 0}, "on_each_pair's_order": {"agree": 6, "disagree": 0}, "mean_difference": -0.143, "mean_absolute_difference_as_percent_of_the_mean_size": 5.4, "mean_absolute_difference_in_changes_between_members_as_percent_of_their_mean_size": 14.6}, "r²SCAN-D4 against ωB97M-V": {"on_each_member's_sign": {"agree": 4, "disagree": 0}, "on_each_pair's_order": {"agree": 6, "disagree": 0}, "mean_difference": -0.238, "mean_absolute_difference_as_percent_of_the_mean_size": 8.9, "mean_absolute_difference_in_changes_between_members_as_percent_of_their_mean_size": 19.1}, "B2GP-PLYP-D3(BJ) against ωB97M-V": {"on_each_member's_sign": {"agree": 4, "disagree": 0}, "on_each_pair's_order": {"agree": 5, "disagree": 0, "too_close_to_tell": 1}, "mean_difference": -0.167, "mean_absolute_difference_as_percent_of_the_mean_size": 6.3, "mean_absolute_difference_in_changes_between_members_as_percent_of_their_mean_size": 30.3}, "CCSD(T) against ωB97M-V": {"on_each_member's_sign": {"agree": 4, "disagree": 0}, "on_each_pair's_order": {"agree": 6, "disagree": 0}, "mean_difference": -0.045, "mean_absolute_difference_as_percent_of_the_mean_size": 1.7, "mean_absolute_difference_in_changes_between_members_as_percent_of_their_mean_size": 4.5}}}, {"quantity": "the peak of the total cross section for ionisation by electrons, in Å²", "methods_and_checks": ["The binary-encounter-Bethe (BEB) model, on PySCF's Hartree–Fock orbitals with its threshold moved to DFT's ionisation energy, or on G₀W₀'s levels from ωB97X-D3(BJ). Both have core potentials beyond Ne. On 1 measured peak cross section of a transition metal's compound, BEB on Hartree–Fock's levels is off by 0.30 Å² (2.0%), but that is too few to judge."], "members": [{"member": "MoCl3", "BEB on Hartree–Fock's levels": 13.3, "BEB on G₀W₀'s levels": 15.2}, {"member": "MoCl2Br", "BEB on Hartree–Fock's levels": 13.8, "BEB on G₀W₀'s levels": 16.1}, {"member": "MoClBr2", "BEB on Hartree–Fock's levels": 14.6, "BEB on G₀W₀'s levels": 17.0}, {"member": "MoBr3", "BEB on Hartree–Fock's levels": 15.8, "BEB on G₀W₀'s levels": 18.0}], "agreement": {"BEB on G₀W₀'s levels against BEB on Hartree–Fock's levels": {"on_each_member's_sign": {"agree": 4, "disagree": 0}, "on_each_pair's_order": {"agree": 6, "disagree": 0}, "mean_difference": 2.2, "mean_absolute_difference_as_percent_of_the_mean_size": 15.3, "mean_absolute_difference_in_changes_between_members_as_percent_of_their_mean_size": 19.3}}}, {"quantity": "the mean static electronic polarisability, in Å³", "methods_and_checks": ["ωB97M-V without its VV10 term, in PySCF, with all electrons in x2c-TZVPPall and diffuse functions. The polarisability is the electronic part alone, from the dipole in small static fields. The check that follows covers only the members that are marked as within it. On 16 measured polarisabilities (of hydrides, halides, three metallocenes and OsO4), ωB97M-V is off by a mean of 0.31 Å³ (3.6%), which passes the limit of 6% that was set beforehand, as do its trends."], "members": [{"member": "MoCl3", "ωB97M-V": 12.4}, {"member": "MoCl2Br", "ωB97M-V": 13.6}, {"member": "MoClBr2", "ωB97M-V": 14.9}, {"member": "MoBr3", "ωB97M-V": 16.1}]}]}